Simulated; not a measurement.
{"formula": "CuCr(NH3)4O4", "space_group": "C2/c", "property": "refractive index and optical absorption", "method": {"name": "r²SCAN+rVV10 by independent particles, moved to HSE06's gap, without excitons, local fields, phonons or spin–orbit coupling", "program": "dft", "known_error": "We have no test on magnets, and in our tests on 54 other crystals with direct gaps over 1.2 eV, it missed the refractive index measured below the gap by 3% on average."}, "notes": ["In a magnet one shift for all transitions is crude, and those within an ion's own shell, which colour many such crystals, are missing. Local fields would lower the index and the absorption most for light polarised perpendicular to its chains.", "The onsets share the error of HSE06's gap. In our tests on nine magnetic oxides of copper, HSE06's gap was always wider than the measured one, by 1.4 eV on average.", "The remaining notes are on the crystal's structure and ground state.", "r²SCAN binds monovalent Cu in oxides too weakly against divalent Cu and the metal, by about 0.1 eV for each Cu atom in our test against measurement. So it makes Cu₂O unstable against CuO and Cu, though the real one is stable.", "Without a U, the gap in r²SCAN+rVV10 of a compound with moments on an open d shell can be several times too narrow.", "r²SCAN+rVV10 can choose the wrong magnetic order, or give one to a crystal that really has none."], "values": {"refractive_index_at_long_wavelengths": 1.82, "electronic_permittivity": 3.3, "refractive_index_at_589_nm": 1.87, "refractive_index_at_589_nm_by_polarisation": {"at 54° from c": 1.83, "along b": 1.87, "at 35° from a": 1.9}, "birefringence_at_long_wavelengths": 0.047, "birefringence_at_589_nm": 0.062, "abbe_number": 20, "onset_of_direct_absorption_at_1_per_μm_eV": 3.42, "onset_above_band_gap_eV": 0.05, "onset_of_direct_absorption_at_10_per_μm_eV": 3.54, "direct_absorption_at_589_nm_per_μm": 0, "efficiency_of_an_ideal_solar_cell_0.5_μm_thick_by_direct_absorption_percent": 1.0}, "structure": {"cell": {"a": 10.206, "b": 10.205, "c": 7.365, "beta": 109.56}, "sites": [["Cu", "4e", 0, 0.1907, 0.25], ["Cr", "4e", 0, 0.7011, 0.25], ["O", "8f", 0.0489, 0.2061, 0.6017], ["O", "8f", 0.1305, 0.3919, 0.8776], ["N", "8f", 0.1435, 0.3292, 0.2711], ["N", "8f", 0.1436, 0.0505, 0.2727], ["H", "8f", 0.1004, 0.0326, 0.6979], ["H", "8f", 0.1245, 0.4162, 0.3266], ["H", "8f", 0.1404, 0.3496, 0.133], ["H", "8f", 0.1937, 0.0189, 0.4097], ["H", "8f", 0.2198, 0.0814, 0.2204], ["H", "8f", 0.2442, 0.3031, 0.3437]], "relaxed_in": "r²SCAN+rVV10", "starting_structure": "a calculated one from the Open Quantum Materials Database"}, "ground_state": {"method": "r²SCAN+rVV10", "program": "dft", "energy_above_hull_meV_per_atom": 70, "magnetic_order": "antiferromagnetic"}, "notes_on_the_results": {"notes": ["Every transition is moved up by 1.60 eV, which makes the least direct gap 3.42 eV, as in HSE06. The band gap in HSE06 is 3.37 eV, and without phonons nothing is absorbed between the two.", "The transition across r²SCAN+rVV10's least direct gap is weak: its Kane energy 2|p|²/m is 0.06 eV, as a mean over polarisations. Several states lie at each end, and the Kane energy is summed over those at one end. The first transition at that point whose mean Kane energy is 1 eV or more lies 1.89 eV higher.", "The polarisations' onsets lie close together: their spread, from where one reaches 1 per μm to where all do, is 0.01 eV.", "Up to 10 eV, the mean ε₂, smoothed by 0.1 eV, has 8 peaks, of which the lowest in energy and the most prominent are 0.81 at 3.5 eV, 4.2 at 5.4 eV, 3.9 at 6.4 eV and 4.0 at 8.2 eV."]}, "run_times": {"this_property": ["HSE06 single point with band energies (88 atoms, 12 k-points, bands at 8 k-points, spin-polarised): 1.8 min on 32 vCPUs (Intel Xeon).", "r²SCAN+rVV10 single point with independent-particle optics (88 atoms, 60 k-points, 388 bands, k·p interpolation between the k-points, spin-polarised): 5.0 min on 16 vCPUs (Intel Xeon).", "r²SCAN+rVV10 single point with independent-particle optics (88 atoms, 60 k-points, 1 k-point for the optics, 129 empty bands, spin-polarised): 3.8 min on 16 vCPUs (Intel Xeon).", "Together these used 3.3 vCPU-hours."]}}